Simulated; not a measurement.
{"material": "amorphous Ta₀.₈Mg₀.₂O₁.₆N₀.₄ on GaN", "family": "amorphous insulators on GaN and silicon carbide", "design": {"channel": "GaN", "host": "Ta", "guest": "Mg", "share": 0.2, "nitrogen": 0.2}, "what": "band alignment of amorphous Ta₀.₈Mg₀.₂O₁.₆N₀.₄ on GaN(0001)", "method": "The line-up is the mean of 10 stacks in r²SCAN, and the insulator's edges are the median of 6 vibrating cells in dielectric-dependent PBE0. All were quenched with the learned potential PET-MAD. The channel's edges are HSE06's, with spin–orbit coupling. The code is our DFT code, but for the channel's lattice and spin–orbit shift and the permittivity, which are VASP's. The interfaces are abrupt, with no interlayer. A stack has a gap if r²SCAN gives it over 0.3 eV at its one k-point. The others are averaged in, and the barriers are unsound if they are the majority. The optical permittivity is from r²SCAN in VASP.", "check_against_measurements": {"summary": "Barriers for holes were compared with 18 photoemission values from three groups, mostly of simple oxides on GaN. A change of insulator within one group's values was 0.63 eV off, against 1.03 eV for predicting no change, but among the metal oxides alone it was hardly better than predicting no change. Barriers for electrons failed the same check (1.6 eV off, no better than no change), and oxynitrides, the interface's own dipole and the other properties are unchecked.", "properties": {"barrier for holes": {"bar": "missed, with an error in a change of 0.63 eV, where 0.5 was allowed and predicting no change gives 1.03", "least_change_taken_as_resolved": "0.65 eV"}}, "failed": {"barrier for electrons": "an error in a change of 1.63 eV, against a bar of 0.50 and 1.60 for predicting no change"}}, "known_limit": "Against 12 measured cases on GaN and SiC, ten of this method's conduction edges were within about 0.8 eV, as often high as low. MgO's was about 3 eV too low, and that of an oxide of Al and Ti 1.5 eV too high. So a change in the barrier for electrons between insulators was no better than predicting none.", "caveats": ["By our own rule, a cell is partly crystallised if its cations' strongest Bragg peak is over half a perfect crystal's. Glassy ones have 0.15 to 0.4 of it, and some lie between.", "The hybrid's gaps of these glasses can miss those of real films by about 2 eV either way. Silica's is 9.9 eV against a measured 8.9 (Afanas'ev and Stesmans, 2000), and MgO's barriers on GaN are 2.3 eV for holes and 0.1 for electrons, against a measured 1.2 and 2.8 (Supardan and colleagues, 2019)."], "against_photoemission": "This very pair wasn't compared. In the check's Ta₂O₅ on GaN, the insulator's conduction edge over the channel's valence edge is 0.78 eV above one group's measured value, and the barrier for holes is 0.44 eV above one group's measured value. Nitrogen moves the valence edge, and this design may miss by another amount.", "percent_of_stacks_with_a_gap": 100.0, "channel_gap_ev": 3.154, "values": {"electron_barrier_ev": 0.873, "hole_barrier_ev": 0.421, "insulator_gap_ev": 4.448, "density_g_cm3": 7.19, "optical_permittivity": 4.532}, "standard_errors_of_sampling": {"electron_barrier_ev": 0.082, "hole_barrier_ev": 0.089, "insulator_gap_ev": 0.112, "density_g_cm3": 0.092, "optical_permittivity": 0.077}, "partly_crystallised_but_counted_with_the_rest": {"stacks": "0 of 10", "cells_of_the_glass": "0 of 6"}, "definitions": "The barrier for holes is the channel's valence edge less the insulator's, and that for electrons is the insulator's conduction edge less the channel's. By our own rule, the glass's valence edge passes over one filled level for every 20 anions, which in oxides usually puts it 0.2 to 0.7 eV under the highest, and with nitrogen can put it further. Its conduction edge passes over up to as many empty levels that are spread over fewer than ten atoms.", "run_times": ["r²SCAN and HSE06 on the channel's crystal in our DFT code (4 atoms): 11 s on 16 vCPUs (Intel Xeon).", "melt, quench and vibrations of the glass with PET-MAD, 6 runs (105 atoms): 1,422 to 2,024 s each on 4 vCPUs (AMD EPYC).", "r²SCAN relaxation of the glass in our DFT code, 6 runs (105 atoms): 217 to 990 s each on 16 vCPUs (Intel Xeon).", "levels of the glass in our DFT code, once with HSE06 and twice with dielectric-dependent PBE0, 6 runs (105 atoms): 327 to 1,261 s each on 16 vCPUs (Intel Xeon).", "melt and quench of the insulator on the channel with PET-MAD, 10 runs (281 atoms): 540 to 1,543 s each on 16 vCPUs (AMD EPYC, Intel Xeon).", "r²SCAN relaxation of the stack in our DFT code, 10 runs (371 atoms): 435 to 1,227 s each on 16 vCPUs (Intel Xeon)."]}